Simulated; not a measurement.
{"formula": "Ba2EuReO6", "space_group": "Fm-3m", "property": "surface energy and work function", "of": {"face": "(1 0 0)", "termination": "half a plane of Ba, with O at 0.19 Å beneath it as cut"}, "method": {"name": "r²SCAN on a slab", "program": "dft", "known_error": "In our r²SCAN tests on four faces of Fe and Ni, work functions were 0.25 to 1.0 eV too low, and Fe's mean surface energy matched measurement; other magnets' are untested."}, "notes": ["The slab was started in the crystal's magnetic order, and no other was tried at the face.", "Its f electrons can settle in other orbitals than the crystal's, which isn't checked directly. In our tests that moved a metal's surface energy by about 0.1 J/m², and made an oxide's far too high.", "The surface stress is rough: in our test on one face of a metal, it went from 0.8 to 1.9 N/m with the mesh and the thickness.", "The moments are sizes, for each element's outermost atoms, however deep those lie. Each is within a sphere whose radius is about 0.4 of its atom's shortest bond, so a change in that bond at the face changes the value by that alone.", "The cut leaves half of one plane on each side, and a face that ends in a whole plane can have very different values.", "The cut breaks 33.2 Ba–O (3.01 Å) and 5.5 Eu–O (2.32 Å) bonds per nm², for the two new faces together.", "The slab is bare and stoichiometric. A learned potential (PET-OMat) chose its cut and starting positions, from which r²SCAN relaxed it. A reconstruction may have been missed, and no other thickness was tried.", "The values leave out spin–orbit coupling.", "The remaining notes are on the crystal's structure and ground state.", "r²SCAN puts Eu's filled 4f levels too high, which narrows the gap of a compound of divalent Eu or closes it, and its volume can be 5% too small. It also binds trivalent Eu too weakly, by about 0.6 eV for each Eu atom beyond its usual error, in our test against measurement.", "Without a U, r²SCAN can turn an insulating oxide or halide with moments into a metal.", "The magnetic orders were compared without spin–orbit coupling, which is strong on Re, and can change which is lowest.", "r²SCAN can give a metal moments that are too large, or that the real one lacks, and can choose the wrong order."], "caution": "The crystal's structure or ground state is in some doubt; see the notes after the results.", "structure": {"cell": {"a": 8.503}, "sites": [["Ba", "8c", 0.25, 0.25, 0.25], ["Eu", "4a", 0, 0, 0], ["Re", "4b", 0.5, 0.5, 0.5], ["O", "24e", 0.2724, 0, 0]], "relaxed_in": "r²SCAN", "starting_structure": "a calculated one from the Materials Project", "slab": {"atoms": 60, "thickness_A": 12.8, "surface_cell": {"a": 8.5, "b": 8.5, "gamma": 90.0}}}, "values": {"surface_energy_J_per_m2": 1.06, "work_function_eV": 1.38, "tensile_surface_stress_averaged_over_directions_N_per_m": -1.2, "outer_atoms_move_out_from_slab_middle_A": {"Ba": -0.48}, "moment_within_spheres_of_topmost_atoms_μB": {"Eu": 6.3, "Re": 0.45}, "their_moment_within_spheres_in_the_crystal_μB": {"Eu": 6.29, "Re": 0.68}}, "ground_state": {"method": "r²SCAN", "program": "dft", "energy_above_hull_meV_per_atom": 0, "magnetic_order": "ferromagnetic"}, "notes_on_the_results": {"notes": ["Another cut of this face gives 1.01 J/m², as the mean of its two sides.", "The remaining notes are on the crystal's structure and ground state.", "Its Eu has a moment of about 6 μB, which marks it as trivalent, or nearly so. The real trivalent ion has no moment in its ground state, since its orbital moment, which is left out here, cancels its spin. r²SCAN also puts its one empty majority-spin 4f level at or just above the Fermi level, which closes any real gap or makes it far too narrow.", "The Re ions lie on a symmetry axis and, by a rough count from the net moment, may have their d level partly filled. Uniform strains that split it led to no clearly lower state, but no run started from a Jahn–Teller distortion that alternates from ion to ion. So r²SCAN could have missed a gap that needs such a distortion, or an order of the orbitals or charges."]}, "run_times": {"this_property": ["The learned potential PET-OMat, first guess at the structure, which DFT may not use (10 atoms): 10 s on 4 vCPUs (AMD EPYC).", "The learned potential PET-OMat, screening and relaxations of candidate slabs, 3 runs (at most 96 atoms): from 1.9 min (1 face) to 5.0 min (7 faces) on 16 vCPUs, summing to 8.9 min.", "r²SCAN relaxation in a fixed cell, 5 runs (spin-polarised, cell with vacuum): from 84 s (30 atoms, 36 k-points, 7 steps) to 4.8 min (60 atoms, 24 k-points, 8 steps) on 16 vCPUs (Intel Xeon), summing to 14 min.", "r²SCAN single point, 9 runs (spin-polarised): from 61 s (10 atoms, 1,296 k-points) to 4.5 min (20 atoms, 756 k-points) on 16 vCPUs, summing to 20 min.", "r²SCAN single point (10 atoms, 1,134 k-points, spin-polarised): 3.7 min on 4 vCPUs (Intel Xeon).", "Together these used 12 vCPU-hours.", "These runs were for 5 cuts of its faces together."]}}